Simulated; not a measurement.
{"material": "amorphous Si₅₈Y₄₂ oxynitride with 27% N", "family": "silicate, aluminate and oxynitride glasses", "design": {"Al": 0, "Mg": 0, "Sr": 0, "La": 0, "Y": 42, "Sc": 0, "Ta": 0, "Ti": 0, "nitrogen": 27}, "nominal_atomic_percent": {"Si": 22.51, "Y": 16.3, "O": 44.67, "N": 16.52}, "method": "A learned potential (a NEP fitted to r²SCAN) cooled 16 melts of about 402 atoms from 3945 K at 7 K/ps in LAMMPS. Anions were kept from pairing in the melts, and any percentage of N in the name is of the anions. The densities and neighbours are the potential's, at 300 K, over the 16 that stayed amorphous. The mean coordination counts the anions around a cation, which lie within 2.1 Å of Si and 3 Å of Y, or 0.1 Å more for nitrogen. The neighbours are counted in the same way. The rest are means over small cells, which the potential quenched faster. r²SCAN in the DFT code relaxed the atoms without spin, in a cell whose volume the potential had set, and HSE06 was run on the result. A gap lies between a cell's highest filled and lowest empty levels at Γ, so tail and defect states count. The formation energy is from the elements' crystals and O₂ and N₂ molecules, with no correction. The quench is many orders of magnitude faster than any real melt's, and the glass has no hydrogen or pores, so a deposited film may be denser or lighter. This composition may crystallise, unmix or lose nitrogen when it is really melted.", "check_against_measurements": {"summary": "This method's density was compared with 56 measurements on bulk silicate, aluminate and oxynitride glasses, of which 23 were new after the potential's last refit. It was 4% low on average and 11% low at worst, in the only glass with Ta, and a change between two glasses was off by 3.7% (root mean square). Only one glass had Ti, and every one with nitrogen also had Mg, Sr, Sc, Y or La. The number density is the same quantity over the known mean mass, so it has the same errors. No deposited film was compared, and nor was any gap, formation energy or coordination number.", "properties": {"density": {"bar": "met", "least_change_taken_as_resolved": "8%"}, "number density": {"bar": "met", "least_change_taken_as_resolved": "8%"}}}, "density_g_per_cm3": {"mean": 3.85, "standard_error": 0.01}, "atoms_per_nm3": {"mean": 76.57, "standard_error": 0.204}, "mean_coordination": {"mean": 5.103, "standard_error": 0.009}, "formation_energy_ev_per_atom": {"mean": -2.756, "standard_error": 0.006}, "r2scan_gap_ev": {"mean": 3.644, "standard_error": 0.097}, "hse06_gap_ev": {"mean": 4.547, "standard_error": 0.111}, "each_glass_density_g_per_cm3": [3.871, 3.869, 3.816, 3.847, 3.857, 3.836, 3.901, 3.798, 3.853, 3.836, 3.796, 3.878, 3.82, 3.906, 3.791, 3.92], "neighbours": {"Si": {"O": {"number": 2.386, "distance_angstrom": 1.652}, "N": {"number": 1.617, "distance_angstrom": 1.721}}, "Y": {"O": {"number": 5.207, "distance_angstrom": 2.377}, "N": {"number": 1.414, "distance_angstrom": 2.506}}}, "small_cells": {"asked": 6, "relaxed": 6, "with_hse06": 6, "whose_relaxation_ended_early": 0, "with_crystalline_order": 0}, "run_times": ["a learned potential's quench at 7 K/ps in LAMMPS, 4 melts to a run, 4 runs (402 atoms): 5,299 to 5,723 s each on 4 vCPUs (AMD EPYC).", "a learned potential's quench of 6 small cells in LAMMPS (80 atoms): 223 s on 4 vCPUs (AMD EPYC).", "r²SCAN relaxation, 6 runs (77 to 80 atoms): 26 to 61 s each on 16 vCPUs (AMD EPYC, Intel Xeon).", "r²SCAN single point, 6 runs (77 to 80 atoms): 7 to 11 s each on 16 vCPUs (AMD EPYC).", "HSE06 single point, 6 runs (77 to 80 atoms): 17 to 24 s each on 16 vCPUs (AMD EPYC, Intel Xeon)."]}